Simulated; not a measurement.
{"formula": "RbCl", "space_group": "Pm-3m", "property": "lattice thermal conductivity", "of": {"temperature_K": 300}, "method": {"name": "the phonons' Boltzmann equation with three-phonon, four-phonon and isotope scattering, and wave-like tunnelling between branches, on forces from r²SCAN+rVV10", "program": "The DFT code, phono3py 4.13 and FourPhonon 1.3, with our own scripts for the force constants", "known_error": "In our test of r²SCAN near 300 K on 7 crystals with such strongly damped phonons, it was typically a factor of 1.4 from the measured value, and mostly too low."}, "notes": ["The conductivity is a mean over directions, for the perfect lattice as it is at 0 K, whether or not that survives to this temperature.", "The force constants were fitted to the forces in 72 randomly displaced supercells, with Born charges found by perturbation theory with r²SCAN.", "The strongest bonds set the cubic forces' share, which says little of a loosely held atom.", "The carriers' medians are weighted by the heat that each mode carries, and that of the free path needn't be the product of the other two. These medians follow whichever modes still carry the heat, so more scattering can raise them.", "Branches are counted from the lowest at each wavevector.", "The phonons' mesh has 9,261 wavevectors, and a listed mode's share of the heat is that of all its equivalent wavevectors together. The modes nearest Γ also stand for the longer waves that the mesh misses, so their shares, and those of the lowest frequencies, depend on the mesh. The four-phonon rates are sampled at random, so the lifetime and share of a mode that is scattered mostly that way can be far off.", "Tunnelling between branches is in the conductivity, and is left out of the shares of the heat and of the medians.", "Wavevectors q are in the reciprocal axes of the conventional cell.", "The remaining notes are on the crystal's structure and ground state.", "The gap of a halide in r²SCAN+rVV10 is typically 25 to 35% too narrow, by our tests."], "caution": "Some of these results are doubtful; see the notes after them.", "values": {"conductivity_W_per_m_K": 1.6, "isotopically_pure_conductivity_W_per_m_K": 1.6, "conductivity_in_100_nm_grains_W_per_m_K": 1.1, "frequency_below_which_heat_is_carried_in_100_nm_grains_cm-1": {"50%": 59, "90%": 114}, "percent_of_heat_by_the_lowest_three_branches_in_100_nm_grains": 85, "lattice_thermal_diffusivity_mm2_per_s": 1.2, "isochoric_heat_capacity_MJ_per_m3_K": 1.38, "heat_carriers": {"median_free_path_nm": 12, "median_speed_km_per_s": 2.1, "median_lifetime_ps": 5.5, "percent_of_heat_capacity_that_carries_half_the_heat": 1.3}, "frequency_below_which_heat_is_carried_cm-1": {"50%": 41, "90%": 102}, "percent_of_heat_by_frequency_cm-1": {"0 to 20": 31, "20 to 40": 19, "40 to 60": 17, "60 to 80": 15, "80 to 100": 8, "100 to 120": 5, "120 to 140": 4, "over 140": 2}, "percent_of_heat_by_branch": {"1": 13, "2": 36, "3": 40, "4": 5, "5": 4, "6": 2}, "modes_that_carry_the_most_heat": [{"branch": 3, "at": "q = (1/21, 0, 0)", "equivalent_wavevectors": 6, "frequency_cm-1": 15, "speed_km_per_s": 3.7, "lifetime_ps": 180, "percent_of_heat": 13.3}, {"branch": 2, "at": "q = (1/21, 1/21, 0)", "equivalent_wavevectors": 12, "frequency_cm-1": 13, "speed_km_per_s": 2.3, "lifetime_ps": 190, "percent_of_heat": 9.4}, {"branch": 2, "at": "q = (2/21, 2/21, 0)", "equivalent_wavevectors": 12, "frequency_cm-1": 26, "speed_km_per_s": 2.1, "lifetime_ps": 70, "percent_of_heat": 2.2}, {"branch": 3, "at": "q = (1/21, 1/21, 0)", "equivalent_wavevectors": 12, "frequency_cm-1": 20, "speed_km_per_s": 3.4, "lifetime_ps": 19, "percent_of_heat": 2.1}, {"branch": 3, "at": "q = (2/21, 1/21, 0)", "equivalent_wavevectors": 24, "frequency_cm-1": 32, "speed_km_per_s": 3.5, "lifetime_ps": 10, "percent_of_heat": 1.9}, {"branch": 3, "at": "q = (2/21, 0, 0)", "equivalent_wavevectors": 6, "frequency_cm-1": 30, "speed_km_per_s": 3.6, "lifetime_ps": 33, "percent_of_heat": 1.7}, {"branch": 2, "at": "q = (2/21, 2/21, 1/21)", "equivalent_wavevectors": 24, "frequency_cm-1": 27, "speed_km_per_s": 2.1, "lifetime_ps": 24, "percent_of_heat": 1.4}, {"branch": 2, "at": "q = (2/21, 1/21, 0)", "equivalent_wavevectors": 24, "frequency_cm-1": 19, "speed_km_per_s": 2.2, "lifetime_ps": 17, "percent_of_heat": 1.2}], "heat_capacity_weighted_anharmonic_linewidth_percent_of_frequency": 5.8, "cubic_forces_at_classical_thermal_displacements_percent_of_harmonic": 25, "four_phonon_percent_of_heat_carrying_phonons_scattering": 24, "tunnelling_percent_of_conductivity": 4}, "measured": ["Measured on RbCl (Fm-3m): thermal conductivity 2.1 W/(m K) (polycrystal, 273 K, pressed at 8000 atm).", "Measured on RbCl (Fm-3m): thermal conductivity 2.1 W/(m K) (273 K, sample pressed at 8000 atm)."], "structure": {"cell": {"a": 3.886}, "sites": [["Rb", "1a", 0, 0, 0], ["Cl", "1b", 0.5, 0.5, 0.5]], "relaxed_in": "r²SCAN+rVV10", "starting_structure": "a calculated one from the Materials Project"}, "ground_state": {"method": "r²SCAN+rVV10", "program": "dft", "energy_above_hull_meV_per_atom": 0, "magnetic_order": "none"}, "notes_on_the_results": {"notes": ["The conductivity would be 37% higher without four-phonon scattering, and 1% lower in the relaxation-time approximation.", "Our own correction for the longest sound waves, which phono3py's mesh samples poorly, gives 10% of the conductivity.", "The grains' walls are taken to scatter every phonon. The conductivity in grains includes 0.06 W/(m K) of tunnelling, which was calculated again with the walls' scattering added to the modes' widths.", "Tunnelling isn't calculated again for the mean values without four-phonon scattering and with one isotope of each element, but is held at 0.06 W/(m K).", "By the fitted force constants, the lowest optical mode at Γ is 116 cm⁻¹, with 71% of its kinetic energy on Cl and 29% on Rb; and the lowest mode of the waves that double the cell, at M, is 54 cm⁻¹, with 100% of its kinetic energy on Rb. A mode can be low because its atoms are heavy, so these shares needn't show which atom is held most loosely.", "At 300 K its phonons are strongly damped. Heat then also shifts their frequencies, which is left out, and can change the value by a third or more.", "A separate calculation of its harmonic spectrum, by frozen waves, found no imaginary mode at its own wavevectors."]}, "run_times": {"this_property": ["Drawing of randomly displaced supercells: 1 s on 4 vCPUs (AMD EPYC).", "r²SCAN+rVV10 single point, 66 runs: from 8 s (18 atoms, 2×2×2 k-mesh) to 21 s (26 atoms, 8 k-points) on 4 vCPUs (Intel Xeon), summing to 15 min.", "r²SCAN+rVV10 single point, 10 runs: from 4 s (30 atoms, 2×2×2 k-mesh) to 17 s (28 atoms, 2×2×2 k-mesh) on 16 vCPUs, summing to 76 s.", "r²SCAN DFPT permittivity and Born charges with their ground state (2 atoms, 256 k-points, further k-points of its own for the field's response): 7 s on 4 vCPUs (Intel Xeon).", "phono3py and FourPhonon, phonon Boltzmann transport with three-phonon scattering and randomly sampled four-phonon processes, after a fit of force constants to given forces (2 atoms, 9,261 three-phonon q-points): 2.6 min on 16 vCPUs (AMD EPYC).", "Together these used 2.0 vCPU-hours."]}}